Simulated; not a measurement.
{"formula": "CaMgSi", "space_group": "Pnma", "property": "self-trapping of a carrier as a small polaron", "of": {"carrier": "hole"}, "method": {"name": "r²SCAN supercell at one k-point, searched from several distortions in PBEsol, with the carrier's self-interaction avoided by taking its energy from an orbital of the distorted, neutral cell and its forces from a run with a twentieth of it", "program": "VASP 6.6.1, with our DFT code for the permittivities", "known_error": "In 34 cases in oxides and halides, of which only three were free holes, it agreed with measurement on whether a carrier traps itself."}, "notes": ["A starting distortion around a single atom was calculated for Si and Ca, and for no other element."], "caution": "The crystal's structure or ground state is in some doubt; see the notes after the results.", "values": {"trapping_energy_eV": 0.0}, "structure": {"cell": {"a": 7.473, "b": 4.426, "c": 8.272}, "sites": [["Ca", "4c", 0.0189, 0.25, 0.1811], ["Mg", "4c", 0.1435, 0.25, 0.5639], ["Si", "4c", 0.271, 0.25, 0.8861]], "relaxed_in": "r²SCAN", "starting_structure": "a measured one from the Crystallography Open Database"}, "ground_state": {"method": "r²SCAN", "program": "our DFT code", "energy_above_hull_meV_per_atom": 0, "magnetic_order": "none"}, "notes_on_the_results": {"notes": ["The supercell has 48 atoms, and its images lie 11.1 Å apart. In that cell, at one mean-value k-point, away from Γ, VASP relaxed two starting distortions with PBEsol, in which none bound the hole, and then the likeliest of them with r²SCAN. In r²SCAN, at that k-point, the undistorted cell's highest filled orbital is 69% on Si and 27% on Ca, counting only what lies within spheres about the atoms.", "No self-trapped hole was found. From the likeliest starting structure it spread too far to count as localised in both functionals, even when the forces that it exerts on the atoms were artificially increased. So the trapping energy is given as 0. A large polaron, wider than the cell, isn't ruled out.", "The remaining notes are on the crystal's structure and ground state.", "Learned potentials relaxed some other structures of this formula and put them higher, and DFT didn't calculate them, so one may still be lower.", "In r²SCAN, a gap as narrow as this crystal's is often half the real one, or less."]}, "run_times": {"this_property": ["Our DFT code, r²SCAN single point (12 atoms, 45 k-points): 5 s on 4 vCPUs (AMD EPYC).", "Our DFT code, r²SCAN DFPT permittivity and Born charges with their ground state (12 atoms, 45 k-points): 84 s on 16 vCPUs (AMD EPYC).", "Our DFT code, r²SCAN DFPT Γ-point phonons with their ground state (12 atoms, 45 k-points): 5.2 min on 16 vCPUs (AMD EPYC)."]}}